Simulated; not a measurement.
{"formula": "Cs2Ce2USe6", "space_group": "C2/m", "property": "magnetic ground state among collinear orders", "method": {"name": "r²SCAN+rVV10", "program": "dft", "known_error": "On compounds of Ce, Yb and the actinides in our tests, it told rightly whether a magnet has a net moment or is an antiferromagnet in 29 of 41, and gave moments to 30 of 43 that have no magnetic order. Its competing phases and elements may have used any of our builds. Put on one zero, their energies agreed within 0.13 meV per atom in nine of ten, but about one magnetic run in fifty ended in another state."}, "notes": ["The moments are spins alone, and a site's is that within a sphere whose radius is about 0.4 of its atom's shortest bond.", "The values with spin–orbit coupling rest on a further run, with no atom moved and the spins started along c. All the others leave it out. A small change in Ce's spin doesn't show that the coupling matters little.", "r²SCAN leaves the 4f electron of trivalent Ce at the Fermi level, which can make an insulator a metal. A partly filled 4f shell has several states in r²SCAN, and a calculation can end in one that is up to 0.1 eV per atom above the lowest.", "A partly filled 5f shell has several states in r²SCAN, and a calculation can end in one that is up to 0.1 eV per atom above the lowest, with another gap and another ranking of the magnetic orders.", "The moments on uranium are the spins alone, without the orbital moment, which opposes the spin and is usually as large or larger. The real moments on uranium, and their order, may be quite different, or they may vanish.", "The fillings of the 5f orbitals in these states weren't compared, so some of the difference between them may not be a coupling of the spins.", "r²SCAN puts the filled 5f levels of uranium too high and the empty ones too low, so the real gap may be much wider than r²SCAN's.", "The moment on Ce is the spin alone, without the orbital moment, which opposes the spin and is usually larger."], "caution": "Some of these results are doubtful; see the notes after them.", "values": {"magnetic_order": "antiferromagnetic", "kind_of_order_is_decided_in_this_method": true, "net_moment_μB_per_formula_unit": 0.0, "site_moments_μB": {"Ce": [1.01, -1.01], "U": [2.0, -2.0]}, "with_spin_orbit": {"sizes_of_spin_moments_μB": {"Ce": 1.0, "U": 1.86}}, "without_it_on_the_same_k_points": {"sizes_of_spin_moments_μB": {"Ce": 1.01, "U": 2.0}}, "list_of_orders": [{"order": "spins opposed in half of the U–U pairs at 7.44 Å, all at 7.47 Å, half of the Ce–Ce pairs at 8.79 Å, none of the Ce–U pairs at 4.28 Å and half at 4.32 Å", "energy_meV_per_magnetic_atom": -28}, {"order": "the ground state's order (spins opposed in half of the U–U pairs at 7.44 Å, all at 7.47 Å, half of the Ce–Ce pairs at 8.79 Å, all of the Ce–U pairs at 4.28 Å and half at 4.32 Å)", "energy_meV_per_magnetic_atom": -27}, {"order": "spins opposed in none of the U–U pairs at 7.44 Å, none at 7.47 Å, all of the Ce–Ce pairs at 8.79 Å, none of the Ce–U pairs at 4.28 Å and none at 4.32 Å", "energy_meV_per_magnetic_atom": -21}, {"order": "spins opposed in all of the U–U pairs at 7.44 Å, none at 7.47 Å, none of the Ce–Ce pairs at 8.79 Å, all of the Ce–U pairs at 4.28 Å and none at 4.32 Å", "energy_meV_per_magnetic_atom": -18.7}, {"order": "Ce opposed to U (spins opposed in none of the U–U pairs at 7.44 Å, none at 7.47 Å, none of the Ce–Ce pairs at 8.79 Å, all of the Ce–U pairs at 4.28 Å and all at 4.32 Å)", "energy_meV_per_magnetic_atom": -18.6}, {"order": "parallel spins", "energy_meV_per_magnetic_atom": 0}]}, "structure": {"cell": {"a": 7.481, "b": 12.929, "c": 8.8, "beta": 106.9}, "sites": [["Cs", "4g", 0, 0.1703, 0], ["Ce", "4h", 0, 0.3336, 0.5], ["U", "2c", 0, 0, 0.5], ["Se", "4i", 0.2554, 0, 0.3146], ["Se", "8j", 0.2234, 0.1608, 0.6857]], "relaxed_in": "r²SCAN+rVV10", "starting_structure": "a calculated one from the Alexandria database"}, "ground_state": {"method": "r²SCAN+rVV10", "program": "dft", "energy_above_hull_meV_per_atom": 17}, "notes_on_the_results": {"notes": ["By their coarse meshes of k-points, the list's energies can be several meV off.", "U spins are opposed in 2/3 of the U–U pairs at 7.47 Å and in none at 8.80 Å. Ce spins are opposed in all of the Ce–Ce pairs at 4.30 Å and in half at 4.32 Å. The spins form alternating (110) layers, 2.1 Å apart.", "This is the lowest state found from 12 collinear starts. The list's distances and energies, per Ce or U atom, are from rougher runs with fewer k-points, on the structure relaxed from parallel spins. With the two compared states relaxed and with the full k-points, this state lies 28 meV per Ce or U atom below parallel spins. The order that is lowest in the list has no final run to set against this one, so the pattern of the opposed spins is in doubt. The list leaves out further states, from −18.6 up.", "In its magnetic order, a distortion strains the crystal by up to 0.3%, which is averaged out in the structure that is given.", "The ground state's band edges weren't searched for again with spin–orbit coupling, so its gap with that may be too wide."]}}